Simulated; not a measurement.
{"formula": "TiNi4Zn5", "space_group": "P4/mmm", "property": "altermagnetism and spin splitting", "method": {"name": "r²SCAN", "program": "dft", "known_error": "Its classing of a given order agreed with a second analysis for all 137 antiferromagnets in our tests, so it is as sure as the calculated order and structure."}, "notes": ["The remaining notes are on the crystal's structure and ground state.", "r²SCAN can give a metal moments that are too large, or that the real one lacks, and can choose the wrong order."], "caution": "The crystal's structure or ground state is in some doubt; see the notes after the results.", "structure": {"cell": {"a": 2.756, "c": 16.217}, "sites": [["Ti", "1a", 0, 0, 0], ["Ni", "2g", 0, 0, 0.2176], ["Ni", "2g", 0, 0, 0.4059], ["Zn", "1d", 0.5, 0.5, 0.5], ["Zn", "2h", 0.5, 0.5, 0.1227], ["Zn", "2h", 0.5, 0.5, 0.3114]], "relaxed_in": "r²SCAN", "starting_structure": "a calculated one from the Alexandria database"}, "values": {"is_altermagnet": false, "largest_spin_moment_within_a_sphere_μB": 0.8}, "ground_state": {"method": "r²SCAN", "program": "dft", "energy_above_hull_meV_per_atom": 58, "magnetic_order": "antiferromagnetic", "kind_of_order_is_decided_in_this_method": false}, "notes_on_the_results": {"notes": ["In the calculated order, spins are parallel out to 16.07 Å, and opposed in all of the Ti–Ti pairs at 16.22 Å and in all at 16.45 Å. The real crystal's pattern can be another.", "It isn't an altermagnet, since a translation takes one spin's atoms to the other's, which makes the two spins' bands the same at every k-point. None of the orders that were searched is one.", "The remaining notes are on the crystal's structure and ground state.", "The magnetic order is undecided, since the lowest states are too close to rank with confidence."]}}